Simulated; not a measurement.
{"formula": "UPTe", "space_group": "I4/mmm", "property": "band gap", "method": {"name": "HSE06, without phonons or spin–orbit coupling", "program": "dft", "known_error": "In our tests HSE06 left no gap in two magnets that are measured to have one of about 1 eV or more."}, "notes": ["The calculation keeps the crystal's symmetry, so it could miss a gap that needs orbitals or charges to order, or atoms to pair.", "The remaining notes are on the crystal's structure and ground state.", "A partly filled 5f shell has several states in r²SCAN, and a calculation can end in one that is up to 0.1 eV per atom above the lowest, with another gap and another ranking of the magnetic orders. In our tests, r²SCAN's volumes for metals with moments on uranium ran from 4% too small to 7% too large.", "DFT can miss strong correlation in the 5f bands of uranium, so the real states at the Fermi level may be quite different.", "r²SCAN can give a metal moments that are too large, or that the real one lacks, and can choose the wrong order."], "caution": "The crystal's structure or ground state is in some doubt; see the notes after the results.", "values": {"band_gap_eV": 0.0}, "structure": {"cell": {"a": 4.141, "c": 17.098}, "sites": [["U", "4e", 0, 0, 0.1115], ["P", "4c", 0, 0.5, 0], ["Te", "4e", 0, 0, 0.3161]], "relaxed_in": "r²SCAN", "starting_structure": "a measured one from the Crystallography Open Database"}, "ground_state": {"method": "r²SCAN", "program": "dft", "energy_above_hull_meV_per_atom": 6, "band_gap_eV": 0.0, "band_gap_with_spin_orbit_eV": 0.0, "magnetic_order": "antiferromagnetic"}, "notes_on_the_results": {"notes": ["The remaining notes are on the crystal's structure and ground state.", "The ground state's moments on uranium are the spins alone, without the orbital moments that spin–orbit coupling brings. The real moments on uranium, and their order, may be quite different, and in many such metals they vanish.", "A distortion to a lower symmetry strains the crystal by up to 0.5%, which is averaged out in the structure that is given."]}, "run_times": {"this_property": ["HSE06 single point with band energies, 2 runs (6 atoms, 140 k-points, bands at 7 k-points, spin-polarised): 7.0 to 15 min each on 16 vCPUs (AMD EPYC).", "PBEsol+U single point, 3 runs (6 atoms, 20 k-points, spin-polarised): 9 to 17 s each on 4 vCPUs (AMD EPYC), summing to 40 s.", "PBEsol+U search for the lowest filling of the orbitals (6 atoms, 20 k-points, spin-polarised, light settings): 25 s on 4 vCPUs (AMD EPYC).", "Together these used 5.9 vCPU-hours."]}}